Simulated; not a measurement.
{"formula": "Ca2Pt4Al3Si", "space_group": "P-4m2", "property": "orbital make-up of the electronic states", "method": {"name": "r²SCAN, with Löwdin's projections of the states", "program": "our DFT code", "known_error": "In our tests on 61 crystals, our DFT code and VASP agreed within 0.05 eV on a centre and 1 point on a share nine times in ten, but another choice of orbitals often changes a share by 10 to 60% of itself, and typically moves a centre by 0.1 eV, or by 0.3 for an early metal's d and 0.7 for a metal's p."}, "notes": ["Our DFT code projects the states on free atoms' orbitals, made orthogonal by Löwdin's method, and our own script averages over energy, so counts and shares are approximate.", "A shell's centre is the mean energy of the middle 80% of its filled states, over all its element's atoms, and its marks are the means around their 10% and 90% points. Its count includes its share of the bonds, so a formally empty shell has one too.", "Energies are from the Fermi level, and states are counted down to −12 eV, or −17 for Al 3p and Si 3p. A shell may have gaps between its marks, so its centre is a mean and needn't be a level. Weight in a distant band can pull a mark far out, and the centre too.", "Densities of states are of both spins, and are converged to about 5%, except beside narrow peaks and in dips. Those at the Fermi level are averaged over about 0.1 eV, so beside a steep edge they take in its tail.", "The rest of the states lies in shells that aren't named, such as most elements' outer s, or in no orbital, as between the atoms. Most metals' empty p shells aren't projected on, so their neighbours' counts and shares take in part of that weight.", "The empty d shell of Ca is projected on for the shares, and not for the counts.", "The d shell of Ca is wide enough to take in part of the neighbours' states, so its weight at the Fermi level can be too high.", "These states are calculated without spin–orbit coupling, which would split Pt 5d."], "structure": {"cell": {"a": 4.173, "c": 10.439}, "sites": [["Ca", "2g", 0, 0.5, 0.256], ["Pt", "1a", 0, 0, 0], ["Pt", "1b", 0.5, 0.5, 0], ["Pt", "2g", 0, 0.5, 0.6285], ["Al", "1c", 0.5, 0.5, 0.5], ["Al", "2g", 0, 0.5, 0.8666], ["Si", "1d", 0, 0, 0.5]], "relaxed_in": "r²SCAN", "starting_structure": "a calculated one from the Alexandria database"}, "values": {"filled_shells": {"Pt 5d": {"electrons_per_atom": 9.1, "centre_eV": -4.09, "lower_mark_eV": -5.8, "upper_mark_eV": -2.5}, "Al 3p": {"electrons_per_atom": 2.3, "centre_eV": -3.57, "lower_mark_eV": -7.2, "upper_mark_eV": -0.5}, "Si 3p": {"electrons_per_atom": 3.0, "centre_eV": -3.9, "lower_mark_eV": -7.2, "upper_mark_eV": -0.4}}, "states_at_the_fermi_level_per_eV_per_atom": 0.45, "mean_states_per_eV_per_atom_in_ranges_from_the_fermi_level": {"−1.5 to 0 eV": 0.36, "−0.3 to 0 eV": 0.46, "0 to 0.3 eV": 0.42, "0 to 1.5 eV": 0.4}, "shares_at_the_fermi_level_percent": {"Al 3p": 30, "Ca 3d": 21, "Pt 5d": 20, "Si 3p": 12, "the rest": 17}, "states_at_the_fermi_level_per_eV_per_atom_of_its_element": {"Ca 3d": 0.47, "Pt 5d": 0.22, "Al 3p": 0.46, "Si 3p": 0.54}}, "ground_state": {"method": "r²SCAN", "program": "our DFT code", "energy_above_hull_meV_per_atom": 32, "magnetic_order": "none"}, "notes_on_the_results": {"notes": ["Within 1.5 eV of the Fermi level the density of states, per eV and atom and averaged over about 0.1 eV, is highest (0.51) at +0.35 eV. Within 1.5 eV of the Fermi level it is lowest (0.25) at the lower end of that range."]}, "run_times": {"this_property": ["Our DFT code, r²SCAN single point with density of states, 2 runs (10 atoms, 324 k-points, 1,792-point k-mesh for the density of states): 24 to 29 s each on 16 vCPUs (AMD EPYC).", "Of these, the runs added for the analysis of the shells (methods run: r²SCAN) used 6.4 vCPU-minutes.", "Of these, the runs added for the analysis of the Fermi level (methods run: r²SCAN) used 7.7 vCPU-minutes.", "A calculation may also rest on runs that weren't added for it."]}}